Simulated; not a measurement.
{"formula": "Ti6Al7", "space_group": "R-3m", "property": "magnetic ground state among collinear orders", "method": {"name": "r²SCAN", "program": "dft", "known_error": "On metals with no moment on V to Ni or in an f shell in our tests, it told rightly whether a magnet has a net moment or is an antiferromagnet in 4 of 7, gave moments to 7 of 18 that have no magnetic order, and made weak magnets' moments several times too large. Its competing phases and elements may have used any of our builds. Put on one zero, their energies agreed within 0.13 meV per atom in nine of ten, but about one magnetic run in fifty ended in another state."}, "notes": ["The moments are spins alone, and a site's is that within a sphere whose radius is about 0.4 of its atom's shortest bond.", "A label such as Ti1 counts that element's sites, in the structure's order."], "caution": "Some of these results are doubtful; see the notes after them.", "structure": {"cell": {"a": 5.135, "c": 27.422}, "sites": [["Ti", "6c", 0, 0, 0.166], ["Ti", "6c", 0, 0, 0.3517], ["Ti", "6c", 0, 0, 0.4569], ["Al", "3a", 0, 0, 0], ["Al", "18h", 0.1642, 0.8358, 0.7448]], "relaxed_in": "r²SCAN", "starting_structure": "a calculated one from the Open Quantum Materials Database"}, "values": {"magnetic_order": "antiferromagnetic", "kind_of_order_is_decided_in_this_method": false, "net_moment_μB_per_formula_unit": 0.0, "site_moments_μB": {"Ti1": [0.22, -0.22], "Ti2": [0.41, -0.41], "Ti3": [0.3, -0.3]}, "list_of_orders": [{"order": "the ground state's order (spins opposed in all of the Ti2–Ti3 pairs at 2.89 Å and all of the Ti2–Ti2 pairs at 3.13 Å)", "energy_meV_per_magnetic_atom": -0.9}, {"order": "spins opposed in all of the Ti2–Ti3 pairs at 2.89 Å and none of the Ti2–Ti2 pairs at 3.13 Å (0.3 μB on only 2/3 of the Ti)", "energy_meV_per_magnetic_atom": 0}, {"order": "no moments", "energy_meV_per_magnetic_atom": 1.2}]}, "ground_state": {"method": "r²SCAN", "program": "dft", "energy_above_hull_meV_per_atom": 42}, "notes_on_the_results": {"notes": ["By their coarse meshes of k-points, the list's energies can be several meV off.", "The magnetic order is undecided, since the lowest states are too close to rank with confidence. One of them has a net moment of 0.4 μB per formula unit, and the values are for another. Spins are parallel out to 2.36 Å, and opposed in all of the Ti2–Ti3 pairs at 2.89 Å and in none of the Ti1–Ti1 pairs at 2.97 Å. The spins form alternating (001) layers, 1.0 to 2.9 Å apart. DFT often gives a metal weak moments that the real one lacks, so this one's may not be real.", "This is the lowest state found from 18 collinear starts. The list's distances and energies, per Ti, are from rougher runs with fewer k-points, on the structure relaxed from parallel spins. With the full k-points, and relaxed only where that promised a gain, this state lies 0.5 meV per Ti below the state that parallel spins led to. Relaxing this order promised next to no gain, so its structure is the one to which the parallel start relaxed. Some spins of a parallel start turned over by themselves, so there is no relaxed parallel state to compare with."]}}